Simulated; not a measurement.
{"formula": "MgCuSn", "space_group": "F-43m", "property": "orbital make-up of the electronic states", "method": {"name": "r²SCAN, with Löwdin's projections of the states", "program": "our DFT code", "known_error": "In our tests on 61 crystals, our DFT code and VASP agreed within 0.05 eV on a centre and 1 point on a share nine times in ten, but another choice of orbitals often changes a share by 10 to 60% of itself, and typically moves a centre by 0.1 eV, or by 0.3 for an early metal's d and 0.7 for a metal's p."}, "notes": ["Our DFT code projects the states on free atoms' orbitals, made orthogonal by Löwdin's method, and our own script averages over energy, so counts and shares are approximate.", "A shell's centre is the mean energy of the middle 80% of its filled states, over all its element's atoms, and its marks are the means around their 10% and 90% points. Its count includes its share of the bonds, so a formally empty shell has one too.", "Energies are from the Fermi level, and states are counted down to −12 eV, or −17 for Sn 5s and Sn 5p. A shell may have gaps between its marks, so its centre is a mean and needn't be a level. Weight in a distant band can pull a mark far out, and the centre too.", "Densities of states are of both spins, and are converged to about 5%, except beside narrow peaks and in dips. Those at the Fermi level are averaged over about 0.1 eV, so beside a steep edge they take in its tail.", "The rest of the states lies in shells that aren't named, such as most elements' outer s, or in no orbital, as between the atoms. Most metals' empty p shells aren't projected on, so their neighbours' counts and shares take in part of that weight.", "These states are calculated without spin–orbit coupling, which would split Sn 5p."], "caution": "The crystal's structure or ground state is in some doubt; see the notes after the results.", "structure": {"cell": {"a": 6.178}, "sites": [["Mg", "4a", 0, 0, 0], ["Cu", "4c", 0.25, 0.25, 0.25], ["Sn", "4b", 0.5, 0.5, 0.5]], "relaxed_in": "r²SCAN", "starting_structure": "a calculated one from the Materials Project"}, "values": {"filled_shells": {"Cu 3d": {"electrons_per_atom": 9.8, "centre_eV": -3.45, "lower_mark_eV": -4.0, "upper_mark_eV": -2.8}, "Sn 5s": {"electrons_per_atom": 1.7, "centre_eV": -7.39, "lower_mark_eV": -9.1, "upper_mark_eV": -2.7}, "Sn 5p": {"electrons_per_atom": 3.6, "centre_eV": -2.62, "lower_mark_eV": -5.1, "upper_mark_eV": -0.5}}, "states_at_the_fermi_level_per_eV_per_atom": 0.33, "mean_states_per_eV_per_atom_in_ranges_from_the_fermi_level": {"−1.5 to 0 eV": 0.41, "−0.3 to 0 eV": 0.35, "0 to 0.3 eV": 0.32, "0 to 1.5 eV": 0.21}, "shares_at_the_fermi_level_percent": {"Sn 5p": 69, "Cu 3d": 8, "Sn 5s": 3, "the rest": 20}, "states_at_the_fermi_level_per_eV_per_atom_of_its_element": {"Cu 3d": 0.08, "Sn 5s": 0.029, "Sn 5p": 0.67}}, "ground_state": {"method": "r²SCAN", "program": "our DFT code", "energy_above_hull_meV_per_atom": 0, "magnetic_order": "none"}, "notes_on_the_results": {"notes": ["Within 1.5 eV of the Fermi level the density of states, per eV and atom and averaged over about 0.1 eV, is highest (0.50) at the lower end of that range. Within 1.5 eV of the Fermi level it is lowest (0.14) at +1.10 eV.", "The remaining notes are on the crystal's structure and ground state.", "Learned potentials relaxed some other structures of this formula and put them higher, and DFT didn't calculate them, so one may still be lower."]}, "run_times": {"this_property": ["Our DFT code, r²SCAN single point with density of states (3 atoms, 10×10×10 k-mesh, 18×18×18 k-mesh for the density of states): 21 s on 4 vCPUs (Intel Xeon)."]}}